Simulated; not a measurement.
{"formula": "TaNb6Ir", "space_group": "Pm-3", "property": "Bader charges", "method": {"name": "r²SCAN, with Bader's analysis of the density", "program": "our DFT code", "known_error": "In our tests on over 100 crystals, our DFT code's and VASP's mean charges of an element differed by 0.01 e in the median, and by about 0.3 e at most, in perchlorates, where our DFT code's match a calculation with all the electrons."}, "notes": ["A Bader charge is not an oxidation state: in a salt it's usually smaller, and in an alloy it also counts how the atoms share the space.", "Our own script averages the atoms' charges, and gives any maximum of the density on a bond between two like atoms of a non-metal or metalloid to those atoms.", "Electrons between the atoms, as in an electride, count as an atom's unless the density has a maximum there.", "The values leave out spin–orbit coupling."], "values": {"mean_charges_e": {"Ta": -0.5, "Nb": 0.46, "Ir": -2.24}, "mean_basin_volumes_Å3": {"Ta": 20.2, "Nb": 16.2, "Ir": 24.4}}, "structure": {"cell": {"a": 5.212}, "sites": [["Ta", "1a", 0, 0, 0], ["Nb", "6f", 0.2536, 0, 0.5], ["Ir", "1b", 0.5, 0.5, 0.5]], "relaxed_in": "r²SCAN", "starting_structure": "a calculated one from the Alexandria database"}, "ground_state": {"method": "r²SCAN", "program": "our DFT code", "energy_above_hull_meV_per_atom": 31, "magnetic_order": "none"}, "run_times": {"this_property": ["Our DFT code, r²SCAN single point with Bader charges (8 atoms, 686 k-points): 77 s on 4 vCPUs (Intel Xeon)."]}}